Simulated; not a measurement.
{"formula": "CoGa2", "space_group": "I4/mmm", "property": "Bader charges", "method": {"name": "r²SCAN, with Bader's analysis of the density", "program": "our DFT code", "known_error": "In our tests on over 100 crystals, our DFT code's and VASP's mean charges of an element differed by 0.01 e in the median, and by about 0.3 e at most, in perchlorates, where our DFT code's match a calculation with all the electrons."}, "notes": ["Sites are numbered by element in the order of the structure's list, and are given only where an element's atoms differ by 0.05 e or more.", "A Bader charge is not an oxidation state: in a salt it's usually smaller, and in an alloy it also counts how the atoms share the space.", "Our own script averages the atoms' charges, and gives any maximum of the density on a bond between two like atoms of a non-metal or metalloid to those atoms.", "Electrons between the atoms, as in an electride, count as an atom's unless the density has a maximum there.", "The remaining notes are on the crystal's structure and ground state.", "r²SCAN puts the magnetic metals Cr, Fe and Co too low in energy beside many of their compounds, so one that has been made can seem unstable, most of all where that element is among its competing phases.", "r²SCAN can give a metal moments that are too large, or that the real one lacks, and can choose the wrong order."], "values": {"mean_charges_e": {"Co": -0.5, "Ga": 0.25}, "charges_of_unlike_sites_e": {"Ga1": 0.21, "Ga2": 0.29}, "mean_basin_volumes_Å3": {"Co": 13.7, "Ga": 15.3}}, "structure": {"cell": {"a": 3.96, "c": 11.291}, "sites": [["Co", "4e", 0, 0, 0.1167], ["Ga", "4c", 0, 0.5, 0], ["Ga", "4d", 0, 0.5, 0.25]], "relaxed_in": "r²SCAN", "starting_structure": "a calculated one from the Alexandria database"}, "ground_state": {"method": "r²SCAN", "program": "our DFT code", "energy_above_hull_meV_per_atom": 67, "magnetic_order": "antiferromagnetic"}, "notes_on_the_results": {"notes": ["The remaining notes are on the crystal's structure and ground state.", "The crystal lies 67 meV per atom above another structure of this formula, one built by analogy with a form of CoZnGa, in space group P4/mmm."]}, "run_times": {"this_property": ["Our DFT code, r²SCAN single point with Bader charges (12 atoms, 600 k-points, spin-polarised): 54 s on 16 vCPUs (AMD EPYC)."]}}